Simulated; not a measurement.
{"formula": "PbS", "space_group": "Fm-3m", "property": "point defect", "of": {"defect": "Gd on Pb's site"}, "method": {"name": "r²SCAN+rVV10 supercell at one k-point, searched from several starting structures in PBEsol, corrected for its size, and set against HSE06's band edges, with the energies of the states that are stable or nearly so from a larger supercell of 128 atoms, with the 4f electrons of Gd held in the core, as many as Gd³⁺ has, but put in the valence for a final correction to the energy", "program": "VASP 6.6.1, with our DFT code for the band edges and the permittivity, and pydefect 0.10.1 for the correction", "known_error": "This sort of defect wasn't checked systematically, but donors' levels deeper than 0.1 eV were 0.4 eV from measured ones on average, and anion vacancies' 0.6 eV; any level at which the 4f shell of Gd gains or loses an electron is missing, and so is any charge that needs one; formation energies were 0.5 eV off for Schottky and Frenkel pairs, nearly all in halides, and a like calculation of neutral oxygen vacancies was 0.8 eV off; those tests had no larger supercell. The correction for Gd's 4f electrons hasn't been checked against measurement."}, "notes": ["Charges from +1 to −1 were calculated, in a supercell of 54 atoms whose images lie 12.6 Å apart. There, at one mean-value k-point, away from Γ, VASP relaxed seven defect structures with PBEsol, and then, with r²SCAN+rVV10, the best at each charge that the defect held. A relaxation stops, often at its first step in the second functional, once it is predicted to gain under 4 meV more in the first or 8 meV in the second, and that gain is counted. One that runs out of steps may have up to 50 meV left. The size correction (after Kumagai and Oba) uses a static permittivity of over 200.", "Only the nearest neighbours are listed, so longer bonds may be left out.", "The remaining notes are on the crystal's structure and ground state.", "The ground state's two gaps alone don't show whether spin–orbit coupling has inverted the bands.", "Without spin–orbit coupling, the gap in r²SCAN+rVV10 of a compound of Pb, Bi or Po can be far wider than the real one, as it is in PbTe and Bi₂Te₃.", "With spin–orbit coupling a gap in r²SCAN+rVV10 is usually too narrow, unless the bands are inverted, so it needn't be nearer the real one than the gap without."], "structure": {"cell": {"a": 5.941}, "sites": [["Pb", "4a", 0, 0, 0], ["S", "4b", 0.5, 0.5, 0.5]], "relaxed_in": "r²SCAN+rVV10", "starting_structure": "a measured one from the Crystallography Open Database"}, "values": {"host_band_gap_eV": 0.81, "stable_charges": [1, 0], "further_charges_may_be_stable": true, "transition_levels": [{"charges": "+1/0", "above_valence_band_eV": 0.8, "below_conduction_band_eV": 0.0, "kind": "shallow donor"}], "formation_energy_with_fermi_level_at_valence_band_top_eV": {"+1": -0.55, "0": 0.26}, "formation_energy_with_fermi_level_in_mid_gap_eV": -0.14, "growth_for_these_energies": {"favours_the_defect": "most", "chemical_potentials_from_elements_at_0_K_eV": {"Gd": -3.97, "Pb": 0.0}, "in_equilibrium_with": ["elemental Pb", "solid Gd₂S₃ from the Materials Project"]}}, "ground_state": {"method": "r²SCAN+rVV10", "program": "our DFT code", "energy_above_hull_meV_per_atom": 0, "magnetic_order": "none"}, "notes_on_the_results": {"notes": ["Aligned by the mean electrostatic potential, HSE06's valence-band top lies 0.16 eV below r²SCAN+rVV10's, and its conduction-band bottom 0.06 eV above r²SCAN+rVV10's, whose gap is 0.59 eV with the supercell's settings. These values leave out spin–orbit coupling, which narrows the ground state's gap by 0.48 eV. Unless it is said below, a deep level stays put while those edges move, so its depth changes by that edge's shift.", "With r²SCAN+rVV10, VASP also relaxed the states that are stable or nearly so in a larger supercell, of 128 atoms whose images lie 16.8 Å apart, and corrected them likewise. That changed their energies by +0.14 eV at +1. The results include those changes, while the structures and any other state's energy are the first cell's. Counting from the valence-band top, the first cell alone gave (+1/0) shallow, under 0.01 eV from the conduction-band bottom by a hydrogen-like model. A still larger cell might move the formation energy by up to as much again, either way.", "The level (+1/0) is shallow: no deeper state of its electron was found by a search that began in PBEsol, and a hydrogen-like model with a calculated band mass of 0.19 free-electron masses binds it by under 0.01 eV.", "At a charge of +1, it has 6 S at 2.80 Å, where Pb had 6 S at 2.97 Å.", "The 4f electrons of Gd are held in the core, so any band edge, level or trapping that they would bring is left out. But the competing phases have those electrons in the valence. So VASP repeated the finished first supercell that way at a charge of +1, with the atoms held and seven more unpaired electrons, and likewise the ferromagnetic metal. That moved the formation energy by +0.17 eV at +1, which the energies here include. The change at +1 is taken to hold at a charge of 0 too, where Gd's own state is much the same. At a charge of −1 each of the search's usual starting structures that settled in PBEsol left the extra electrons in its conduction band, which lies too low, or just below it, in an orbital that reaches far from the defect. In the perfect supercell, the best of nine other k-points puts the lowest empty level 1.00 eV higher than the usual one does. So three distorted starting structures were relaxed again at that k-point, whose total energies can't be set against the usual one's. None gave a settled structure with those electrons localised below the usual k-point's conduction band. A DX centre isn't ruled out.", "With the Fermi level less than 0.55 eV above the valence-band top its energy is below zero, so it would form until it had pushed the Fermi level back."]}, "run_times": {"this_property": ["Our DFT code, r²SCAN single point, 2 runs (2 atoms): 3 s (6×6×6 k-mesh) and 3 s (9×9×9 k-mesh) on 4 vCPUs.", "Our DFT code, r²SCAN single point with band energies, 3 runs (2 atoms): from 2 s (432 k-points, bands at 12 k-points) to 4 s (7×7×7 k-mesh, bands at 4 k-points) on 4 vCPUs (AMD EPYC), summing to 10 s.", "Our DFT code, HSE06 single point with band energies (2 atoms, 7×7×7 k-mesh, bands at 1 k-point): 10 s on 16 vCPUs (AMD EPYC).", "Our DFT code, r²SCAN DFPT Γ-point phonons, permittivity and Born charges with their ground state (2 atoms, 9×9×9 k-mesh, 9×9×9 k-mesh for the density and further k-points of its own for the field's response): 24 s on 4 vCPUs (AMD EPYC).", "Our DFT code, r²SCAN DFPT Γ-point phonons with their ground state (2 atoms, 14×14×14 k-mesh): 8 s on 16 vCPUs (AMD EPYC).", "pydefect, finite-size charge corrections, 8 runs: 1 to 3 s each on 4 vCPUs (AMD EPYC), summing to 16 s.", "Its runs, timed or not, include those on the perfect crystal, and any on an element, but not those behind its hull of competing phases."]}}